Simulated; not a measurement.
{"formula": "Sr8Ca", "space_group": "I4/mmm", "property": "magnetic ground state among collinear orders", "method": {"name": "r²SCAN", "program": "dft", "known_error": "On metals with no moment on V to Ni or in an f shell in our tests, it told rightly whether a magnet has a net moment or is an antiferromagnet in 4 of 7, gave moments to 7 of 18 that have no magnetic order, and made weak magnets' moments several times too large. Its competing phases and elements may have used any of our builds. Put on one zero, their energies agreed within 0.13 meV per atom in nine of ten, but about one magnetic run in fifty ended in another state."}, "notes": ["The moments are spins alone, and a site's is that within a sphere whose radius is about 0.4 of its atom's shortest bond.", "A label such as Sr1 counts that element's sites, in the structure's order."], "caution": "Some of these results are doubtful; see the notes after them.", "values": {"magnetic_order": "ferromagnetic", "kind_of_order_is_decided_in_this_method": true, "net_moment_μB_per_formula_unit": 1.46, "magnetisation_T": 0.034, "site_moments_μB": {"Sr1": 0.05, "Sr2": 0.05, "Ca": 0.04}, "spin_polarisation_at_fermi_level_percent": -7, "list_of_orders": [{"order": "parallel spins", "energy_meV_per_magnetic_atom": -7.9}, {"order": "no moments", "energy_meV_per_magnetic_atom": 0}]}, "structure": {"cell": {"a": 12.89, "c": 6.002}, "sites": [["Sr", "8h", 0.3361, 0.3361, 0], ["Sr", "8i", 0.3306, 0, 0], ["Ca", "2a", 0, 0, 0]], "relaxed_in": "r²SCAN", "starting_structure": "a calculated one from the Alexandria database"}, "ground_state": {"method": "r²SCAN", "program": "dft", "energy_above_hull_meV_per_atom": 10}, "notes_on_the_results": {"notes": ["By their coarse meshes of k-points, the list's energies can be several meV off.", "The polarisation is averaged over about 0.1 eV, and is negative since it favours the minority spin.", "The crystal's relaxation moved far from the starting structure.", "DFT often gives a metal weak moments that the real one lacks, so this one's may not be real.", "This is the lowest state found from eight collinear starts. The list's distances and energies, per Sr or Ca atom, are from rougher runs with fewer k-points, on the structure relaxed from parallel spins. With the two compared states relaxed and with the full k-points, the best other state lies 5.4 meV per Sr or Ca atom higher. Most of the moment lies outside the spheres of the atoms that count as magnetic, so these energies aren't couplings between those atoms' spins."]}}